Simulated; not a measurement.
{"formula": "Rb3BiCl6", "space_group": "P2_1/c", "property": "vacancy", "of": {"defect": "Bi vacancy", "charge": 0}, "method": {"name": "r²SCAN+rVV10 supercell, relaxed in a fixed cell", "program": "dft", "known_error": "In 25 pure metals the vacancy's energy was 0.3 eV from the measured one on average and up to 1.1 eV off, and five vacancies other than O's in compounds with a gap were 0.2 to 1.1 eV too low; no alloy or metallic compound was checked, and of magnetic compounds only two oxides, whose O vacancies were 0.3 and 0.9 eV too high."}, "notes": ["Only the neutral defect was calculated, though in a crystal with a gap a charged one may cost less.", "The values leave out spin–orbit coupling.", "The remaining notes are on the crystal's structure and ground state.", "Without spin–orbit coupling, the gap in r²SCAN+rVV10 of a compound of Pb, Bi or Po can be far wider than the real one, as it is in PbTe and Bi₂Te₃.", "With spin–orbit coupling a gap in r²SCAN+rVV10 is usually too narrow, so it needn't be nearer the real one than the gap without."], "structure": {"cell": {"a": 7.533, "b": 8.278, "c": 12.914, "beta": 122.96}, "sites": [["Rb", "2a", 0, 0, 0], ["Rb", "4e", 0.2103, 0.0832, 0.7446], ["Bi", "2d", 0.5, 0, 0.5], ["Cl", "4e", 0.1526, 0.1703, 0.4479], ["Cl", "4e", 0.2668, 0.7225, 0.4254], ["Cl", "4e", 0.403, 0.058, 0.2684]], "relaxed_in": "r²SCAN+rVV10", "starting_structure": "a calculated one from the Open Quantum Materials Database"}, "values": {"formation_energy_with_its_atom_put_in_its_element_eV": null, "element_as": null, "change_of_net_moment_muB": null}, "ground_state": {"method": "r²SCAN+rVV10", "program": "dft", "energy_above_hull_meV_per_atom": 20, "magnetic_order": "none"}, "notes_on_the_results": {"notes": ["Its energy isn't settled. Of the 47 atoms over 5.4 Å away, it moves 21 by more than the 0.5 Å that is allowed. The largest such move is Cl's 1.08 Å, so the supercell may be too small for it, or the crystal unstable. In a supercell of 60 atoms that repeats every 11.2 Å, the calculation gave 6.29 eV for the vacancy, against rhombohedral Bi (space group R-3m). The vacancy is set against the supercell relaxed without it, which lies 0.18 eV under the undistorted crystal. The cell's net moment changed by 1.00 μB. A lone vacancy's energy in this crystal may be very different, so nothing here counts as a value. A learned potential (PET-OMat) gave DFT its first guess. Seven further starting structures for DFT had a new bond between two of the vacancy's anions, or one anion moved into the empty site. One of the first kind gave the lowest form. Its lead over the other forms may include the crystal's own gain.", "The remaining notes are on the crystal's structure and ground state.", "The crystal lies 20 meV per atom above another structure of this formula, one built by analogy with a form of Rb₃TlCl₆, in space group P2_1/c too but with its atoms arranged differently."]}, "run_times": {"this_property": ["The learned potential PET-OMat, relaxations of a supercell with a vacancy (59 atoms, 1 defect position): 58 s on 16 vCPUs (Intel Xeon).", "r²SCAN+rVV10 relaxation in a fixed cell, 19 runs (4 k-points): from 52 s (59 atoms, 16 steps) to 6.3 min (59 atoms, spin-polarised, 13 steps) on 16 vCPUs, summing to 58 min.", "r²SCAN+rVV10 single point, 25 runs: from 16 s (20 atoms, 36 k-points) to 2.5 min (59 atoms, 12 k-points, spin-polarised) on 16 vCPUs, summing to 27 min.", "r²SCAN+rVV10 single point (20 atoms, 12 k-points): 21 s on 4 vCPUs (Intel Xeon).", "Together these used 23 vCPU-hours.", "Its runs, timed or not, include those on the perfect crystal, but not any shared ones behind its element's energy."]}}